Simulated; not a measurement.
{"formula": "HfZrO4", "space_group": "Cmmm", "property": "point defect", "of": {"defect": "Si on Zr's site"}, "method": {"name": "r²SCAN supercell at one k-point, searched from several starting structures in PBEsol, corrected for its size, and set against HSE06's band edges, with the energies of the states that are stable or nearly so from a larger supercell of 144 atoms", "program": "VASP 6.6.1, with our DFT code for the band edges and the permittivity, and pydefect 0.10.1 for the correction", "known_error": "This sort of defect wasn't checked systematically, but donors' levels deeper than 0.1 eV were 0.4 eV from measured ones on average, and anion vacancies' 0.6 eV, and localised holes were up to 0.8 eV too deep; formation energies were 0.5 eV off for Schottky and Frenkel pairs, nearly all in halides, and a like calculation of neutral oxygen vacancies was 0.8 eV off; those tests had no larger supercell."}, "notes": ["Charges from +4 to −2 were calculated, in a supercell of 72 atoms whose images lie 9.7 Å apart. There, at one mean-value k-point, away from Γ, VASP relaxed 34 defect structures with PBEsol, and then, with r²SCAN, the best at each charge that the defect held. A relaxation stops, often at its first step in the second functional, once it is predicted to gain under 4 meV more in the first or 8 meV in the second, and that gain is counted. One that runs out of steps may have up to 50 meV left. The size correction (after Kumagai and Oba) uses a static permittivity of 27 to 32 by axis.", "An electron that might trap itself beside it wasn't sought. This Si has no valence electron left to give once the defect's charge is 0, so at +2 the further holes are on the host's atoms. Only the nearest neighbours are listed, so longer bonds may be left out. HSE06 often makes so wide a gap too narrow, by a few tenths of an eV or, in the widest, by over 2 eV, so levels may lie further from one edge or both than is given, and one just inside the true gap may be missed. The edges' error also passes into the formation energies of charged states, and of those with a shallow or localised carrier.", "The remaining notes are on the crystal's structure and ground state.", "The gap in r²SCAN is typically 20 to 30% too narrow, by our tests."], "caution": "Some of these results are doubtful; see the notes after them.", "structure": {"cell": {"a": 6.856, "b": 6.871, "c": 3.238}, "sites": [["Hf", "2a", 0, 0, 0], ["Zr", "2c", 0.5, 0, 0.5], ["O", "4g", 0.3043, 0, 0], ["O", "4j", 0, 0.1935, 0.5]], "relaxed_in": "r²SCAN", "starting_structure": "a calculated one from the Materials Project"}, "values": {"host_band_gap_eV": 5.3, "stable_charges": [2, 1, 0], "further_charges_may_be_stable": true, "transition_levels": [{"charges": "+2/+1", "above_valence_band_eV": null, "below_conduction_band_eV": null}, {"charges": "+1/0", "above_valence_band_eV": 0.99, "below_conduction_band_eV": 4.3, "kind": "hole localised at the defect"}], "formation_energy_with_fermi_level_at_valence_band_top_eV": {"+2": 1.36, "+1": 1.44, "0": 2.43}, "formation_energy_with_fermi_level_in_mid_gap_eV": 2.43, "growth_for_these_energies": {"favours_the_defect": "most", "chemical_potentials_from_elements_at_0_K_eV": {"Si": -7.11, "Zr": -9.03}, "in_equilibrium_with": ["the phases into which the crystal would decompose, in its place", "solid ZrO₂ from the Materials Project", "solid ZrSiO₄ from the Materials Project"]}, "unpaired_electrons": {"+2": 0, "+1": 1, "0": 0}, "capture_of_a_carrier": {"charge_before": 1, "captures": "electron", "zero_phonon_line_eV": 4.3, "relaxation_energy_eV": 1.3, "mean_phonon_energy_meV": 55, "huang_rhys_factor": 23.6, "classical_barrier_to_nonradiative_capture_eV": 1.74, "emission_peak_if_radiative_eV": 3.01, "emission_width_at_300_K_eV": 0.71}}, "ground_state": {"method": "r²SCAN", "program": "our DFT code", "energy_above_hull_meV_per_atom": 52, "magnetic_order": "none"}, "notes_on_the_results": {"notes": ["Aligned by the mean electrostatic potential, HSE06's valence-band top lies 0.70 eV below r²SCAN's, and its conduction-band bottom 0.43 eV above r²SCAN's, whose gap is 4.17 eV with the supercell's settings. These values leave out spin–orbit coupling, which hardly changes the ground state's gap. Unless it is said below, a deep level stays put while those edges move, so its depth changes by that edge's shift.", "With r²SCAN, VASP also relaxed the states that are stable or nearly so in a larger supercell, of 144 atoms whose images lie 13.7 Å apart, and corrected them likewise. That changed their energies by +0.09 eV at +2, −0.04 eV at +1, −0.07 eV at +1 with the hole trapped, −0.07 eV at 0, +0.04 eV at −1 and +0.06 eV at −2. The results include those changes, while the structures, the relaxation that follows a capture and any other state's energy are the first cell's. Counting from the valence-band top, the first cell alone gave (+2/+1) unsettled at 0.24 eV; (+1/0) at 0.99 eV; (0/−1) at 4.68 eV. Not all of that is settled. A still larger cell might move (0/−1) by up to as much again, either way.", "The level (+2/+1) isn't settled, since if the localised hole comes out too deep, it comes out too near the valence band. The crossing (+2/0) doesn't depend on that, and lies 0.54 eV above the valence-band top. At the level (+1/0) the hole is localised on a single O (one with 2 Hf and 1 Si neighbours). Its energy is taken from the orbital that it empties, in the distorted cell with that orbital filled, since r²SCAN would spread it out, and moves with the valence-band top from r²SCAN to HSE06.", "At a charge of 0, it has 6 O at 1.86 to 1.94 Å, where Zr had 6 O at 2.10 Å. At a charge of −1, with one unpaired electron and 65% of the atoms' spin on two Zr, it has 6 O at 1.83 to 2.02 Å, where Zr had 6 O at 2.10 Å. At a charge of +2, it has 6 O at 1.73 to 1.91 Å, where Zr had 6 O at 2.10 Å, and lies 0.3 Å off the site, and one O atom has moved 0.9 Å off its site, and two O have formed a bond of 1.54 Å. At a charge of +1 the defect has the localised hole. 77% of its orbital is on one O. The O's bond to Si, of 1.94 Å, lengthens by 0.01 Å, and its 2 bonds to Hf, of 2.14 Å, lengthen by 0.24 Å.", "At a charge of −2 it or the atoms near it can rearrange, but the best such structure that was found misses being stable by 0.12 eV where it comes nearest: it has 3 O at 1.81 to 1.85 Å, where Zr had 6 O at 2.10 Å (of which 3 O are now 2.62 to 2.68 Å away), and lies 0.4 Å off the site.", "These energies put the crystal 52 meV per atom above its competing phases of other formulas, so it is taken as level with them, which narrows the chemical potentials' range or fixes them.", "At a charge of +1 the defect can capture an electron from the conduction-band bottom, which frees 4.30 eV. The atoms then move, by 3.6 amu^½ Å in mass-weighted distance, and give 1.30 eV to phonons, so the emission peaks at 3.01 eV. Of that relaxation, 0.35 eV is the correction for the cell's size, mostly for the ions' polarisation beyond it. The motion and its forces are only those within the cell. By the forces that set off that motion, the phonons' mean energy is 55 meV, and so the Huang–Rhys factor is 24. That makes the band 0.63 eV wide at half its height in the cold, and 0.71 eV at 300 K. The two states' parabolas cross 1.7 eV up, which is the classical barrier to capture without light. Any error in HSE06's gap passes into these energies. Stiff modes rule the phonons' mean energy, so the Huang–Rhys factor is a lower bound. The electron is taken from its band's edge, though by this method it first traps itself in this crystal, by 0.37 eV, which would lower the zero-phonon line by as much. In our tests in GaN, this method's emission peaks were 0.15 to 0.9 eV too low.", "These further numbers aren't settled. A state at a charge of +3 isn't counted, since this method can't put a further, loosely held hole on the same footing as the trapped first one. If it is counted, then by r²SCAN's own states, at +4, +3, +2, +1, 0, −1 and −2, without the trapped one, (+3/+2) lies 0.07 eV above the valence-band top.", "At a charge of −1, but for the move of the conduction-band bottom to HSE06's, electrons are bound hardly more deeply than in the perfect crystal, if at all, and may lie on the host. So that charge isn't counted. By this method a hole also traps itself in the perfect crystal, by 0.34 eV, so no more than the rest of its depth binds it to the defect. Whether a charge more negative than 0 is stable isn't known, since that turns on an energy that this method can't give.", "These numbers aren't settled, and are only for information. With the Fermi level at the valence-band top, the formation energy came out at 7.21 eV at a charge of −1 and 12.63 eV at −2. Counted from the valence-band top, the runs put the level (+2/+1) at 0.08 eV and the level (0/−1) at 4.79 eV.", "O₂ is taken as no richer than at 1000 K and 1 bar, and all else is at 0 K. No growth is in equilibrium with so unstable a crystal. Its own atoms' chemical potentials are on average 0.05 eV higher than those that are used, and one element's may be many times that, which would shift the formation energies, but not the levels.", "This defect has no settled list of stable charges in HSE06 or DD-RSH-CAM, so the functionals aren't compared on those, or on whether it has donor or acceptor levels. Of the levels that can be compared, (+1/0) differs most: r²SCAN, HSE06 and DD-RSH-CAM put it 19%, 14% and 29% of the way up their gaps, and differ by 15% of the gap. Levels that aren't settled in r²SCAN, HSE06 or DD-RSH-CAM are left out of this comparison, and the functionals may differ more on those. These results aren't independent: each hybrid starts from r²SCAN's structures and spins and tries no other charge, and r²SCAN takes HSE06's band edges.", "Across a series of dopants on Zr's site in this crystal, r²SCAN, HSE06 and DD-RSH-CAM agree on the trend of the levels that all three give as values. Among 10 dopants, 11 pairs of those levels have the same charges and lie at least 5% of the gap apart in some functional, and all three put 11 of these pairs in the same order. That leaves out any level that one of them doesn't settle, on which they may agree less. On whether a dopant can turn positive, negative, both or neither anywhere in the gap, they agree for 6 of the 8 whose stable charges all three give.", "The remaining notes are on the crystal's structure and ground state.", "Another structure of this formula, one from the Materials Project in space group I4_1md, lies 15 meV per atom below the crystal."]}, "run_times": {"this_property": ["Our DFT code, r²SCAN single point (6 atoms, 128 k-points): 6 s on 4 vCPUs (AMD EPYC).", "Our DFT code, HSE06 single point (6 atoms, 64 k-points): 6 s on 16 vCPUs (AMD EPYC).", "Our DFT code, r²SCAN single point with band energies (6 atoms, 216 k-points, bands at 4 k-points): 4 s on 4 vCPUs (AMD EPYC).", "Our DFT code, r²SCAN DFPT Γ-point phonons, permittivity and Born charges with their ground state (6 atoms, 128 k-points, further k-points of its own for the field's response): 28 s on 4 vCPUs (AMD EPYC).", "pydefect, finite-size charge corrections, 47 runs: 1 to 4 s each on 4 vCPUs, summing to 1.9 min.", "Its runs, timed or not, include those on the perfect crystal, and any on an element, but not those behind its hull of competing phases."]}}